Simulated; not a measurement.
{"formula": "Mg3TiIr4", "space_group": "P4/mmm", "property": "Bader charges", "method": {"name": "r²SCAN, with Bader's analysis of the density", "program": "our DFT code", "known_error": "In our tests on over 100 crystals, our DFT code's and VASP's mean charges of an element differed by 0.01 e in the median, and by about 0.3 e at most, in perchlorates, where our DFT code's match a calculation with all the electrons."}, "notes": ["A Bader charge is not an oxidation state: in a salt it's usually smaller, and in an alloy it also counts how the atoms share the space.", "Our own script averages the atoms' charges, and gives any maximum of the density on a bond between two like atoms of a non-metal or metalloid to those atoms.", "Electrons between the atoms, as in an electride, count as an atom's unless the density has a maximum there.", "The values leave out spin–orbit coupling."], "values": {"mean_charges_e": {"Mg": 1.62, "Ti": 1.62, "Ir": -1.62}, "mean_basin_volumes_Å3": {"Mg": 4.7, "Ti": 8.6, "Ir": 23.6}}, "structure": {"cell": {"a": 4.347, "c": 6.197}, "sites": [["Mg", "1a", 0, 0, 0], ["Mg", "1b", 0, 0, 0.5], ["Mg", "1c", 0.5, 0.5, 0], ["Ti", "1d", 0.5, 0.5, 0.5], ["Ir", "4i", 0, 0.5, 0.2548]], "relaxed_in": "r²SCAN", "starting_structure": "a calculated one from the Alexandria database"}, "ground_state": {"method": "r²SCAN", "program": "our DFT code", "energy_above_hull_meV_per_atom": 20, "magnetic_order": "none"}, "run_times": {"this_property": ["Our DFT code, r²SCAN single point with Bader charges (8 atoms, 720 k-points): 16 s on 4 vCPUs (AMD EPYC)."]}}